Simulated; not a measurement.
{"formula": "YMg2Al9", "space_group": "R-3m", "property": "relaxed structure and formation energy", "method": {"name": "r²SCAN", "program": "dft", "known_error": "On alloys and other crystals with few anions or none in our tests, it missed measured formation enthalpies by 0.05 eV per atom and volumes by 1.5% on average. Its competing phases and elements may have used any of our builds. Put on one zero, their energies agreed within 0.13 meV per atom in nine of ten, but about one magnetic run in fifty ended in another state."}, "notes": ["A learned potential took the relaxation's first steps, and DFT finished it. No distortion of lower symmetry was looked for, except any that an order of spins or orbitals brings, so the crystal may be unstable against one.", "The hull is built from a list of measured and predicted phases of these elements, in the same method. Most of those were relaxed by a learned potential and then loosely by DFT, which in a few left the potential's cell as it was.", "In our tests the cohesive energies of 22 transition metals missed by 0.4 eV per atom on average, and a compound carries its elements' errors in proportion.", "The states at the Fermi level are averaged over about 0.1 eV.", "A label such as Al1 counts that element's sites, in the structure's order.", "The formation energy is relative to hcp Y (ferromagnetic in r²SCAN, unlike the real metal; the moments lower that metal by about 40 meV per Y atom), hcp Mg and fcc Al.", "Our list of phases has no other structure of this formula, so none was compared."], "structure": {"cell": {"a": 5.442, "c": 26.123}, "sites": [["Y", "3a", 0, 0, 0], ["Mg", "6c", 0, 0, 0.1446], ["Al", "3b", 0, 0, 0.5], ["Al", "6c", 0, 0, 0.3346], ["Al", "18h", 0.1646, 0.8354, 0.2496]], "relaxed_in": "r²SCAN", "before_relaxation": {"source": "a calculated one from the Alexandria database", "space_group": "R-3m", "cell": {"a": 5.428, "c": 26.824}, "sites": [["Y", "3a", 0, 0, 0], ["Mg", "6c", 0, 0, 0.1445], ["Al", "3b", 0, 0, 0.5], ["Al", "6c", 0, 0, 0.3347], ["Al", "18h", 0.1649, 0.8351, 0.2496]]}}, "values": {"formation_energy_eV_per_atom": -0.12, "energy_above_hull_meV_per_atom": 42, "cohesive_energy_eV_per_atom": 3.44, "band_gap_eV": 0.0, "states_at_fermi_level_per_eV_per_atom": 0.44, "unenhanced_sommerfeld_coefficient_mJ_per_K2_per_mol_of_atoms": 1.03, "density_g_per_cm3": 2.83, "volume_Å3_per_atom": 18.61, "magnetic_order": "none", "dimensions_of_bonding": 3, "is_polar": false, "nearest_neighbours_Å": {"Al–Al": 2.68, "Y–Al": 3.14, "Mg–Al": 3.15}, "neighbours": {"Y": "18 Al (6 at 3.14 and 12 at 3.49 Å) and 2 Mg at 3.78 Å", "Mg": "12 Al (9 at 3.15 and 3 at 3.19 Å), 3 Mg at 3.35 Å and 1 Y at 3.78 Å", "Al1": "6 Al at 2.69 Å and 6 Mg at 3.19 Å [icosahedron]", "Al2": "9 Al (3 at 2.68, 3 at 2.71 and 3 at 3.14 Å) and 3 Y at 3.14 Å", "Al3": "7 Al at 2.68 to 2.75 Å, 3 Mg at 3.15 Å and 2 Y at 3.49 Å [icosahedron]"}, "lowest_mixture_of_other_formulas": [{"formula": "MgAl2", "space_group": "P6_3/mmc", "share_of_atoms": 0.5, "formation_energy_eV_per_atom": -0.012, "structure_is_from": "the Materials Project"}, {"formula": "YAl3", "space_group": "P6_3/mmc", "share_of_atoms": 0.333, "formation_energy_eV_per_atom": -0.468, "structure_is_from": "the Materials Project"}, {"formula": "Al", "share_of_atoms": 0.167}], "energy_above_that_mixture_meV_per_atom": 42}, "notes_on_the_results": {"notes": ["No moments survive from a start with parallel spins."]}, "run_times": {"relaxation_and_ground_state": ["The learned potential PET-MAD, first guess at the structure, which DFT may not use (12 atoms): 12 s on 4 vCPUs (AMD EPYC).", "r²SCAN single point, 3 runs (12 atoms): from 8 s (196 k-points, light settings) to 12 s (196 k-points, spin-polarised, light settings) on 4 vCPUs (AMD EPYC), summing to 29 s.", "r²SCAN relaxation, 3 runs (12 atoms): from 5 s (196 k-points, 2 steps) to 8 s (196 k-points, 5 steps) on 16 vCPUs (AMD EPYC), summing to 20 s.", "r²SCAN single point with band energies (12 atoms, 196 k-points, bands at 98 k-points): 8 s on 16 vCPUs (AMD EPYC).", "Together these used 10 vCPU-minutes."]}}